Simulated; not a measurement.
{"formula": "MgCoSi2O6", "space_group": "Pbca", "property": "electric field gradients and quadrupole couplings", "method": {"name": "r²SCAN+U (U = 2.3 eV on Co)", "program": "dft", "known_error": "In our tests on 74 crystals, none a known magnet or with a U, 83 quadrupole couplings lay typically 10% from the measured ones, but small ones can be far off, and in four salts with nearly degenerate d orbitals Fe's Mössbauer splittings were mostly 1.6 to 3 times too large."}, "notes": ["The gradients are for atoms at rest. Vzz is the tensor's principal value of largest size. A coupling is the size of eQVzz/h, for the isotope's tabulated quadrupole moment Q (Stone, IAEA, INDC(NDS)-0833, 2021). A site's number counts its element's sites in the structure's order.", "The gradients are those of the magnetic state, whose order, uneven filling of the orbitals or slight distortion can give a site a gradient or an asymmetry that the structure's symmetry forbids. Where it makes a site's atoms differ, the largest is given. An NQR line leaves out the hyperfine field of that order, which would split it.", "The remaining notes are on the crystal's structure and ground state.", "In our tests on oxides, the gap in r²SCAN with a U missed measured ones by 0.5 eV on average, and was about as often too wide as too narrow.", "r²SCAN+U can choose the wrong magnetic order, or give one to a crystal that really has none."], "caution": "Some of these results are doubtful; see the notes after them.", "values": {"sites": {"Mg": {"Vzz_1e21_V_per_m2": -0.54, "asymmetry": 0.88, "isotope": "25Mg", "quadrupole_coupling_size_MHz": 2.6, "highest_NQR_line_MHz": 0.701}, "Co": {"Vzz_1e21_V_per_m2": 8.96, "asymmetry": 0.23, "Vzz_axis": "at 73° to its shortest bond (to O)", "isotope": "59Co", "quadrupole_coupling_size_MHz": 91.0, "highest_NQR_line_MHz": 19.4}, "Si1": {"Vzz_1e21_V_per_m2": -3.49, "asymmetry": 0.6}, "Si2": {"Vzz_1e21_V_per_m2": -3.78, "asymmetry": 0.1}, "O1": {"Vzz_1e21_V_per_m2": 4.96, "asymmetry": 0.49, "isotope": "17O", "quadrupole_coupling_size_MHz": 3.07, "highest_NQR_line_MHz": 0.883}, "O2": {"Vzz_1e21_V_per_m2": 4.78, "asymmetry": 0.87, "isotope": "17O", "quadrupole_coupling_size_MHz": 2.96, "highest_NQR_line_MHz": 0.799}, "O3": {"Vzz_1e21_V_per_m2": 8.25, "asymmetry": 0.83, "isotope": "17O", "quadrupole_coupling_size_MHz": 5.1, "highest_NQR_line_MHz": 1.39}, "O4": {"Vzz_1e21_V_per_m2": 7.27, "asymmetry": 0.84, "isotope": "17O", "quadrupole_coupling_size_MHz": 4.5, "highest_NQR_line_MHz": 1.22}, "O5": {"Vzz_1e21_V_per_m2": 5.34, "asymmetry": 0.73, "isotope": "17O", "quadrupole_coupling_size_MHz": 3.31, "highest_NQR_line_MHz": 0.915}, "O6": {"Vzz_1e21_V_per_m2": 4.84, "asymmetry": 0.47, "isotope": "17O", "quadrupole_coupling_size_MHz": 3.0, "highest_NQR_line_MHz": 0.864}}}, "structure": {"cell": {"a": 5.191, "b": 18.239, "c": 8.874}, "sites": [["Mg", "8c", 0.1293, 0.1243, 0.155], ["Co", "8c", 0.1366, 0.1235, 0.5129], ["Si", "8c", 0.0525, 0.7279, 0.6591], ["Si", "8c", 0.2061, 0.0266, 0.8364], ["O", "8c", 0.0403, 0.6837, 0.1629], ["O", "8c", 0.0494, 0.6899, 0.4968], ["O", "8c", 0.096, 0.5526, 0.6983], ["O", "8c", 0.1711, 0.1962, 0.727], ["O", "8c", 0.1932, 0.567, 0.985], ["O", "8c", 0.204, 0.5624, 0.3376]], "relaxed_in": "r²SCAN+U (U = 2.3 eV on Co)", "starting_structure": "a calculated one from the Materials Project"}, "ground_state": {"method": "r²SCAN+U", "program": "dft", "energy_above_hull_meV_per_atom": 0, "magnetic_order": "antiferromagnetic", "kind_of_order_is_decided_in_this_method": false}, "notes_on_the_results": {"notes": ["By Löwdin's projections, Co's d orbitals hold 7.23 electrons, and dxy + dx²−y² − (dxz + dyz)/2 − dz² is +0.21, with z along the axis of Vzz. These counts move charge from anions to cations, so they compare only between sites with like neighbours, and to about 0.03 electron. A positive imbalance makes Vzz more positive, but uneven p orbitals, which aren't counted, often outweigh it.", "Where the asymmetry is near 1, Vzz's sign and axis say little.", "The remaining notes are on the crystal's structure and ground state.", "The magnetic order is undecided, since the lowest states are too close to rank with confidence.", "The electrons with a U may settle in several states, and this is the lowest that a search found in this cell."]}, "run_times": {"this_property": ["r²SCAN+U single point with electric field gradients (80 atoms, 48 k-points, spin-polarised): 7.9 min on 16 vCPUs (Intel Xeon).", "r²SCAN+U single point (80 atoms, 48 k-points, spin-polarised): 10 min on 16 vCPUs (Intel Xeon).", "Together these used 4.8 vCPU-hours."]}}